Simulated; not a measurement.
{"material": "amorphous SiO₂/largely crystalline HfO₂ with an oxide layer of 75% Al and 25% Nb", "family": "dipole layers between amorphous silica and largely crystalline hafnia", "design": {"dopant": "Nb", "codopant": "Al", "share": 75}, "added_cations_1e14_per_cm2": {"Al": 5.44, "Nb": 1.81}, "method": "Learned potentials made this structure. NEP89 quenched the two films, and PET-MAD relaxed them, and then, with every mass set to 25 u, melted the middle of the stack at 5000 K, held it at 3200 K for 4.5 ps, cooled it to 1400 K in 9 ps and then to 100 K, and relaxed it. r²SCAN at 500 eV (PAW, Γ point, dipole correction) then relaxed it for up to 12 steps, towards 0.12 eV/Å. Atoms tagged 0 stayed where the potentials put them, and those tagged 2 moved as one body. The undoped stacks' and crystalline oxides' values were calculated beforehand in the DFT code, with the same PAW files. A threshold shift is the vacuum step of a blank, which is the same stack with a layer of HfO₂, less this stack's.", "check_against_measurements": "This method missed its check: for six elements, differences between mean shifts were 0.32 V off, where 0.25 was allowed and predicting no change gives 0.44. That supports a large change's direction, and not its size. The other quantities are unchecked. Measured with Al alone, in other stacks: +40 mV for each 10¹⁴/cm² (Suarez-Segovia et al., IEEE Electron Device Letters), and +0.12 V for 0.56 nm of its oxide (Zheng et al., IEEE Transactions on Electron Devices, 2022). No measured shift was compared for Nb.", "limits": "There is no silicon channel, gate metal or fixed charge, and the layer was put at the interface by hand. The potentials have no explicit long-range electrostatics. PET-MAD's energies favour large dipoles more than r²SCAN's do, so it probably exaggerates differences between layers. The slab's free faces can set its gap. The melt's height is fixed by an assumed volume for each oxide, which the added thickness mostly repeats.", "note": "This is one small glass. Its step scatters from glass to glass by 0.6 to 1.2 V, depending on the layer, so only the mean of many is a prediction. A state's shares are as the DFT code divides it among the atoms, and another division would give other shares.", "zero_of_the_shifts": "The blank only adds HfO₂ to HfO₂, which should shift nothing, yet its vacuum step lies 0.26 ± 0.05 V from that of the stack with no layer, for an unknown cause. So the zero of these shifts is unsure by about that much, and those from the blank were mostly more negative than the measured ones.", "threshold_shift_of_all_cells_V": {"mean": 0.291, "standard_error": 0.074, "cells": 128, "mean_from_the_stack_with_no_layer": 0.556}, "r2SCAN": {"vacuum_step_hafnia_less_silica_eV": -0.903, "slab_gap_eV": 3.177, "highest_filled_state_shares": {"Si": 0.0, "O": 0.96, "Hf": 0.03, "Al": 0.0, "Nb": 0.01}, "lowest_empty_state_shares": {"Si": 0.0, "O": 0.31, "Hf": 0.06, "Al": 0.0, "Nb": 0.63}, "threshold_shift_V": -1.189, "largest_force_left_eV_per_angstrom": 0.111, "dopants": {"Al": {"effective_coordination_number": 4.04, "oxygen_bond_angstrom": 1.777, "share_of_its_oxygens_on_Si": 0.45, "share_of_its_oxygens_on_Hf": 0.55}, "Nb": {"effective_coordination_number": 4.97, "oxygen_bond_angstrom": 1.956, "share_of_its_oxygens_on_Si": 0.09, "share_of_its_oxygens_on_Hf": 0.73}}, "Si_O_Si_bridges": 42, "oxygens_on_one_Si": 12, "O_O_bonds": 0}, "structure_from_the_learned_potentials": {"cell_angstrom": [10.5, 10.5, 29.0], "elements": "Si O Si Si Si O O O O Si O O Si O O O O O Si O O Si O O Si Si O Si O Si O O O O Si O O Si O Si O O O Si Si O Si Si Si O Si O O O Si O O O O O O O O Si O O O O O Si O O O Hf Hf Hf Hf Hf Hf O Hf O Hf O O O O O Hf Hf O O O O Hf O O O Hf O O O O O Hf O O O O Hf Hf Hf Hf O O O O O O O O Hf O Hf O O O Hf O O O O Hf O O O O Hf O Hf O O Hf O Al Al Nb O O O O Nb O Al O Al Al O O O O Al O O O O", "tags": "1111011000111011111000110010011000100100011110010011110001100100001101111212212111112121222112222111121212112122121122111121122111221122222212221111111111111111111111", "positions_angstrom": [[8.688, 10.26, 11.123], [0.966, 0.823, 14.118], [5.627, 6.56, 11.232], [2.143, 7.019, 9.533], [8.864, 7.868, 6.506], [9.642, 2.391, 13.045], [1.172, 5.732, 9.83], [5.533, 2.681, 6.843], [7.373, 4.471, 6.203], [2.384, 2.802, 9.058], [2.742, 8.934, 13.038], [9.434, 4.061, 10.502], [5.165, 1.198, 14.908], [10.433, 10.126, 8.734], [3.97, 9.806, 10.61], [8.766, 0.981, 10.003], [8.613, 8.788, 10.411], [3.188, 1.646, 9.817], [7.844, 7.613, 9.579], [9.747, 3.645, 5.554], [7.304, 3.575, 8.647], [9.928, 2.061, 5.934], [1.0, 9.388, 17.638], [5.575, 7.774, 16.225], [4.35, 5.27, 8.963], [6.373, 3.944, 7.353], [2.104, 7.943, 10.829], [0.784, 9.171, 7.722], [3.167, 4.187, 8.844], [1.354, 4.844, 13.759], [0.763, 4.663, 12.214], [6.188, 0.344, 5.824], [8.029, 0.079, 7.67], [1.421, 7.861, 8.407], [0.602, 4.475, 10.657], [2.064, 2.247, 7.595], [4.922, 0.519, 8.177], [6.478, 1.534, 11.993], [10.311, 8.581, 6.585], [8.949, 4.845, 6.336], [3.718, 6.763, 9.042], [0.22, 4.663, 14.894], [6.399, 6.01, 12.52], [8.508, 4.593, 9.199], [4.448, 0.642, 9.781], [1.906, 10.106, 7.038], [2.13, 1.106, 6.462], [9.969, 0.874, 13.413], [5.07, 1.144, 6.677], [5.334, 5.141, 7.694], [3.364, 8.625, 11.573], [4.434, 7.459, 11.819], [5.589, 1.363, 10.644], [8.2, 6.037, 9.835], [7.746, 10.481, 6.064], [3.649, 1.097, 5.878], [9.071, 6.394, 5.83], [5.166, 5.224, 10.372], [5.876, 2.213, 15.982], [9.815, 1.931, 7.563], [0.899, 1.515, 5.463], [2.826, 8.268, 15.512], [9.45, 4.824, 7.893], [9.256, 0.728, 8.502], [8.181, 7.773, 7.99], [7.981, 8.925, 5.624], [2.392, 3.622, 13.901], [8.836, 5.238, 13.039], [8.751, 1.072, 5.347], [2.005, 7.959, 14.152], [6.34, 7.605, 10.16], [1.137, 3.111, 10.006], [0.528, 8.511, 14.545], [7.138, 9.145, 23.224], [5.435, 7.6, 18.346], [8.888, 6.561, 22.125], [5.385, 1.309, 22.123], [3.613, 4.94, 19.533], [5.386, 6.559, 22.126], [8.878, 3.74, 19.353], [7.127, 4.894, 19.513], [8.909, 1.02, 20.027], [0.14, 5.067, 19.48], [1.853, 6.34, 19.944], [1.884, 10.44, 23.594], [8.214, 6.978, 15.903], [0.141, 5.152, 21.646], [9.117, 9.18, 16.641], [0.137, 9.148, 23.225], [1.886, 6.559, 22.13], [0.133, 10.402, 21.641], [2.019, 8.92, 19.827], [1.858, 3.786, 19.845], [3.634, 10.397, 21.639], [0.137, 3.896, 23.227], [7.138, 2.422, 21.835], [1.884, 2.746, 23.65], [5.321, 6.264, 19.976], [7.337, 8.838, 15.592], [3.615, 3.653, 17.951], [7.123, 6.434, 18.224], [8.888, 7.997, 23.652], [3.628, 1.173, 18.04], [5.386, 10.438, 23.596], [7.203, 10.246, 19.495], [0.138, 7.678, 21.835], [0.26, 6.836, 18.056], [8.839, 2.966, 16.585], [8.884, 10.438, 23.6], [3.718, 10.276, 19.509], [8.888, 1.31, 22.125], [3.637, 9.145, 23.223], [0.155, 10.333, 19.482], [1.886, 7.999, 23.653], [6.606, 3.926, 17.755], [5.405, 9.049, 19.784], [7.138, 10.395, 21.639], [3.636, 7.672, 21.838], [1.303, 2.321, 16.202], [10.454, 1.36, 18.154], [9.1, 0.223, 14.651], [5.311, 2.41, 18.306], [0.136, 2.43, 21.832], [1.918, 2.464, 18.262], [7.344, 8.077, 13.813], [7.137, 7.672, 21.836], [8.883, 5.188, 23.597], [0.191, 9.974, 15.771], [1.898, 1.023, 19.922], [3.521, 6.545, 18.117], [5.386, 2.746, 23.649], [3.633, 5.145, 21.643], [8.78, 7.575, 18.0], [5.349, 3.736, 19.862], [7.134, 5.146, 21.641], [3.636, 2.423, 21.836], [5.384, 5.187, 23.599], [3.635, 3.894, 23.227], [8.888, 2.746, 23.652], [1.884, 1.311, 22.121], [5.372, 1.047, 19.952], [5.387, 7.997, 23.65], [7.137, 3.894, 23.225], [1.886, 5.189, 23.606], [4.298, 8.96, 16.045], [10.482, 3.569, 16.205], [1.982, 7.742, 18.376], [9.051, 9.041, 19.431], [1.958, 6.375, 13.777], [9.965, 10.385, 12.106], [5.522, 10.148, 15.413], [7.596, 6.146, 14.05], [5.662, 1.45, 13.394], [8.843, 2.195, 18.407], [3.579, 1.204, 14.998], [7.166, 3.462, 16.167], [8.744, 3.647, 12.281], [7.232, 2.939, 11.894], [6.91, 4.69, 14.982], [0.559, 4.116, 17.767], [7.029, 8.948, 17.887], [2.148, 2.083, 14.668], [7.229, 1.342, 18.218], [3.766, 9.005, 17.802], [7.409, 0.184, 12.011], [8.944, 6.258, 19.921]]}, "structure_after_r2SCAN": {"cell_angstrom": [10.5, 10.5, 29.0], "elements": "Si O Si Si Si O O O O Si O O Si O O O O O Si O O Si O O Si Si O Si O Si O O O O Si O O Si O Si O O O Si Si O Si Si Si O Si O O O Si O O O O O O O O Si O O O O O Si O O O Hf Hf Hf Hf Hf Hf O Hf O Hf O O O O O Hf Hf O O O O Hf O O O Hf O O O O O Hf O O O O Hf Hf Hf Hf O O O O O O O O Hf O Hf O O O Hf O O O O Hf O O O O Hf O Hf O O Hf O Al Al Nb O O O O Nb O Al O Al Al O O O O Al O O O O", "tags": "1111011000111011111000110010011000100100011110010011110001100100001101111212212111112121222112222111121212112122121122111121122111221122222212221111111111111111111111", "positions_angstrom": [[8.7, 10.268, 11.096], [1.102, 0.957, 13.891], [5.662, 6.558, 11.203], [2.159, 7.044, 9.535], [8.864, 7.868, 6.506], [9.641, 2.43, 12.985], [1.185, 5.759, 9.802], [5.533, 2.681, 6.843], [7.373, 4.471, 6.203], [2.384, 2.802, 9.058], [2.911, 9.02, 13.011], [9.471, 4.098, 10.472], [5.358, 1.212, 14.765], [10.433, 10.126, 8.734], [4.061, 9.819, 10.579], [8.766, 1.002, 9.989], [8.598, 8.792, 10.401], [3.192, 1.652, 9.83], [7.836, 7.616, 9.567], [9.747, 3.645, 5.554], [7.304, 3.575, 8.647], [9.928, 2.061, 5.934], [1.435, 9.39, 17.437], [6.0, 7.747, 15.94], [4.35, 5.27, 8.963], [6.373, 3.944, 7.353], [2.15, 7.998, 10.813], [0.784, 9.171, 7.722], [3.167, 4.187, 8.844], [1.521, 4.912, 13.647], [0.89, 4.644, 12.146], [6.188, 0.344, 5.824], [8.029, 0.079, 7.67], [1.421, 7.861, 8.407], [0.628, 4.49, 10.606], [2.064, 2.247, 7.595], [4.922, 0.519, 8.177], [6.555, 1.624, 11.869], [10.311, 8.581, 6.585], [8.949, 4.845, 6.336], [3.718, 6.763, 9.042], [0.409, 4.673, 14.784], [6.498, 6.084, 12.478], [8.506, 4.596, 9.196], [4.475, 0.672, 9.763], [1.906, 10.106, 7.038], [2.13, 1.106, 6.462], [10.069, 0.922, 13.304], [5.07, 1.144, 6.677], [5.334, 5.141, 7.694], [3.443, 8.649, 11.536], [4.452, 7.432, 11.785], [5.643, 1.433, 10.547], [8.181, 6.038, 9.825], [7.746, 10.481, 6.064], [3.649, 1.097, 5.878], [9.071, 6.394, 5.83], [5.181, 5.217, 10.364], [6.156, 2.199, 15.806], [9.815, 1.931, 7.563], [0.899, 1.515, 5.463], [3.219, 8.034, 15.399], [9.45, 4.824, 7.893], [9.256, 0.728, 8.502], [8.181, 7.773, 7.99], [7.981, 8.925, 5.624], [2.612, 3.722, 13.781], [9.0, 5.372, 12.856], [8.751, 1.072, 5.347], [2.209, 8.026, 14.136], [6.321, 7.611, 10.106], [1.11, 3.108, 9.955], [0.894, 8.778, 14.663], [7.541, 9.092, 22.972], [5.849, 7.544, 18.075], [9.291, 6.508, 21.874], [5.788, 1.256, 21.871], [4.011, 4.9, 19.287], [5.788, 6.506, 21.875], [9.265, 3.677, 19.116], [7.529, 4.859, 19.268], [9.32, 0.983, 19.77], [0.53, 5.029, 19.248], [2.251, 6.284, 19.676], [2.287, 10.387, 23.342], [8.621, 7.115, 15.673], [0.544, 5.099, 21.394], [9.486, 9.302, 16.552], [0.54, 9.095, 22.973], [2.288, 6.506, 21.878], [0.536, 10.349, 21.389], [2.44, 8.833, 19.581], [2.253, 3.727, 19.613], [4.037, 10.344, 21.387], [0.54, 3.842, 22.975], [7.54, 2.369, 21.583], [2.287, 2.693, 23.399], [5.735, 6.212, 19.709], [7.775, 9.01, 15.376], [3.982, 3.601, 17.714], [7.547, 6.393, 17.958], [9.29, 7.944, 23.4], [4.014, 1.119, 17.818], [5.788, 10.385, 23.344], [7.583, 10.182, 19.258], [0.54, 7.625, 21.583], [0.669, 6.806, 17.785], [9.159, 2.874, 16.391], [9.287, 10.385, 23.348], [4.113, 10.202, 19.265], [9.29, 1.257, 21.873], [4.04, 9.092, 22.972], [0.539, 10.241, 19.254], [2.289, 7.946, 23.402], [6.981, 3.879, 17.553], [5.801, 8.982, 19.542], [7.541, 10.342, 21.388], [4.038, 7.618, 21.586], [1.554, 2.225, 15.989], [10.76, 1.177, 17.8], [9.25, 0.255, 14.57], [5.688, 2.359, 18.108], [0.539, 2.377, 21.58], [2.322, 2.424, 18.045], [7.688, 8.188, 13.616], [7.54, 7.619, 21.584], [9.286, 5.135, 23.345], [0.476, 10.323, 15.815], [2.251, 0.974, 19.655], [3.932, 6.488, 17.864], [5.789, 2.693, 23.397], [4.035, 5.092, 21.392], [9.184, 7.559, 17.721], [5.726, 3.685, 19.646], [7.537, 5.093, 21.389], [4.038, 2.37, 21.584], [5.787, 5.134, 23.347], [4.038, 3.841, 22.975], [9.291, 2.693, 23.401], [2.286, 1.258, 21.869], [5.763, 0.981, 19.716], [5.79, 7.944, 23.398], [7.539, 3.841, 22.973], [2.289, 5.136, 23.354], [4.673, 8.859, 15.799], [10.768, 3.515, 16.034], [2.393, 7.691, 18.09], [9.421, 8.982, 19.226], [2.004, 6.479, 13.642], [10.01, 10.405, 12.026], [5.784, 10.163, 15.191], [7.804, 6.258, 13.924], [5.735, 1.593, 13.255], [9.202, 2.112, 18.197], [3.77, 1.222, 14.858], [7.498, 3.409, 15.966], [8.795, 3.726, 12.238], [7.309, 3.026, 11.752], [7.31, 4.706, 14.859], [0.925, 4.034, 17.56], [7.394, 8.917, 17.637], [2.376, 2.123, 14.421], [7.595, 1.278, 17.989], [4.184, 8.958, 17.557], [7.432, 0.238, 11.971], [9.349, 6.204, 19.672]]}, "run_times": ["melt and quench of 2 cells with the learned potential PET-MAD, 64 runs (166 atoms): 2,433 to 7,485 s each on 4 vCPUs (AMD EPYC, Intel Xeon).", "r²SCAN relaxation, 128 runs (166 atoms): 93 to 1,123 s each on 16 vCPUs (AMD EPYC, Intel Xeon).", "HSE06 single point, 4 runs (166 atoms): 483 to 681 s each on 16 vCPUs (AMD EPYC)."]}